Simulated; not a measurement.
{"formula": "Ca3PtAu3", "space_group": "C2/m", "property": "relaxed structure and formation energy", "method": {"name": "r²SCAN", "program": "our DFT code", "known_error": "On alloys and other crystals with few anions or none in our tests, it missed measured formation enthalpies by 0.05 eV per atom and volumes by 1.5% on average. Its competing phases and elements may have used any of our builds. Put on one zero, their energies agreed within 0.13 meV per atom in nine of ten, but about one magnetic run in fifty ended in another state."}, "notes": ["A learned potential took the relaxation's first steps, and DFT finished it. No distortion of lower symmetry was looked for, except any that an order of spins or orbitals brings, so the crystal may be unstable against one.", "The values with spin–orbit coupling rest on a further run, with no atom moved. All the others leave it out. In our tests on six compounds, our DFT code and VASP differed by 0.01 eV per atom on average in the coupling's effect on the formation energy.", "The hull is built from a list of measured and predicted phases of these elements, in the same method. Most of those were relaxed by a learned potential and then loosely by DFT, which in a few left the potential's cell as it was.", "In our tests the cohesive energies of 22 transition metals missed by 0.4 eV per atom on average, and a compound carries its elements' errors in proportion.", "The states at the Fermi level are averaged over about 0.1 eV.", "A label such as Ca1 counts that element's sites, in the structure's order.", "The formation energy is relative to fcc Ca, fcc Pt and fcc Au.", "Our list of phases has no other structure of this formula, so none was compared."], "structure": {"cell": {"a": 10.762, "b": 4.114, "c": 15.52, "beta": 106.1}, "sites": [["Ca", "4i", 0.0256, 0, 0.388], ["Ca", "4i", 0.1087, 0, 0.9225], ["Ca", "4i", 0.2387, 0, 0.2394], ["Pt", "4i", 0.2795, 0, 0.6298], ["Au", "4i", 0.3641, 0, 0.4636], ["Au", "4i", 0.3875, 0, 0.9242], ["Au", "4i", 0.4884, 0, 0.7742]], "relaxed_in": "r²SCAN", "before_relaxation": {"source": "a calculated one from the Alexandria database", "space_group": "C2/m", "cell": {"a": 10.799, "b": 4.133, "c": 15.722, "beta": 105.63}, "sites": [["Ca", "4i", 0.0242, 0, 0.3875], ["Ca", "4i", 0.1078, 0, 0.9225], ["Ca", "4i", 0.2379, 0, 0.2392], ["Pt", "4i", 0.2802, 0, 0.6309], ["Au", "4i", 0.3627, 0, 0.4647], ["Au", "4i", 0.3863, 0, 0.9246], ["Au", "4i", 0.4895, 0, 0.7745]]}}, "values": {"formation_energy_eV_per_atom": -0.832, "energy_above_hull_meV_per_atom": 43, "cohesive_energy_eV_per_atom": 4.0, "band_gap_eV": 0.0, "states_at_fermi_level_per_eV_per_atom": 0.31, "unenhanced_sommerfeld_coefficient_mJ_per_K2_per_mol_of_atoms": 0.74, "density_g_per_cm3": 9.12, "volume_Å3_per_atom": 23.58, "magnetic_order": "none", "formation_energy_with_spin_orbit_eV_per_atom": -0.818, "band_gap_with_spin_orbit_eV": 0.0, "states_at_fermi_level_with_spin_orbit_per_eV_per_atom": 0.34, "dimensions_of_bonding": 3, "is_polar": false, "nearest_neighbours_Å": {"Pt–Au": 2.7, "Au–Au": 2.83, "Ca–Pt": 2.93, "Ca–Au": 2.99}, "neighbours": {"Ca1": "3 Pt (2 at 3.01 and 1 at 3.22 Å), 7 Au at 3.07 to 3.50 Å and 2 Ca at 3.67 and 3.68 Å", "Ca2": "7 Au at 2.99 to 3.15 Å", "Ca3": "2 Pt at 2.93 Å and 6 Au at 3.00 to 3.37 Å", "Pt": "4 Au (1 at 2.70, 2 at 2.73 and 1 at 2.96 Å) and 5 Ca (2 at 2.93, 2 at 3.01 and 1 at 3.22 Å)", "Au1": "3 Pt (2 at 2.73 and 1 at 2.96 Å), 1 Au at 2.83 Å and 6 Ca at 3.07 to 3.50 Å", "Au2": "2 Au at 2.83 and 2.87 Å and 7 Ca at 2.99 to 3.26 Å", "Au3": "1 Pt at 2.70 Å, 1 Au at 2.83 Å and 7 Ca at 3.00 to 3.22 Å"}, "lowest_mixture_of_other_formulas": [{"formula": "Ca7Au10", "space_group": "Cmce", "share_of_atoms": 0.405, "formation_energy_eV_per_atom": -0.817, "structure_is_by_analogy": true}, {"formula": "CaAu", "space_group": "P2_1/m", "share_of_atoms": 0.381, "formation_energy_eV_per_atom": -0.853, "structure_is_by_analogy": true}, {"formula": "CaPt2", "space_group": "Fd-3m", "share_of_atoms": 0.214, "formation_energy_eV_per_atom": -1.024, "structure_is_from": "the Materials Project"}], "energy_above_that_mixture_meV_per_atom": 43}, "notes_on_the_results": {"notes": ["No lower state came from starting with parallel spins."]}, "run_times": {"relaxation_and_ground_state": ["The learned potential PET-MAD, first guess at the structure, which DFT may not use (14 atoms): 12 s on 4 vCPUs (AMD EPYC).", "Our DFT code, r²SCAN single point, 2 runs (14 atoms): 28 s (120 k-points, light settings) and 33 s (36 k-points, spin-polarised) on 4 vCPUs (Intel Xeon).", "Our DFT code, r²SCAN single point, 3 runs (14 atoms): from 9 s to 29 s (both of those: 120 k-points, spin-polarised, light settings) on 16 vCPUs (Intel Xeon), summing to 63 s.", "Our DFT code, r²SCAN relaxation, 2 runs (14 atoms): 14 s (120 k-points, 6 steps) and 30 s (288 k-points, 4 steps) on 16 vCPUs (Intel Xeon).", "Our DFT code, r²SCAN single point with band energies (14 atoms, 144 k-points, bands at 214 k-points): 42 s on 16 vCPUs (Intel Xeon).", "Our DFT code, r²SCAN single point with density of states (14 atoms, 98 k-points, 784-point k-mesh for the density of states): 20 s on 16 vCPUs (Intel Xeon).", "Our DFT code, r²SCAN+SOC single point with density of states (14 atoms, 98 k-points, 784-point k-mesh for the density of states): 94 s on 16 vCPUs (Intel Xeon).", "Together these used 75 vCPU-minutes."]}}